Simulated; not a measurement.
{"formula": "SrPd4Si4", "space_group": "P4_2/nmc", "property": "plasma frequency and Fermi velocity", "method": {"name": "r²SCAN", "program": "The DFT code and BoltzTraP2 26.3.1", "known_error": "In our tests on 28 metals, its plasma frequencies missed the measured ones by 13% in the median and were mostly too high, most of all in the magnets Fe and FeSn, at 1.7 and 2.6 times the measured."}, "notes": ["BoltzTraP2 interpolated the bands from 84 irreducible k-points. The sums over the Fermi surface are at 300 K, without spin–orbit coupling. The plasma frequency is Drude's, unscreened. All electrons are taken to have one mean free path λ, which isn't calculated. Correlations that make electrons heavier are left out.", "The remaining notes are on the crystal's structure and ground state.", "Another structure of this formula, one from Alexandria in space group I4/m, lies 35 meV per atom below the crystal."], "values": {"plasma_frequency_eV": 3.65, "rms_fermi_velocity_1e5_m_per_s": 5.26, "resistivity_times_mean_free_path_1e-16_ohm_m2": 21.3, "lowest_plasma_frequency_eV": 3.47, "highest_plasma_frequency_eV": 3.99, "resistivity_times_mean_free_path_along_best_axis_1e-16_ohm_m2": 18.5, "resistivity_times_mean_free_path_along_worst_axis_1e-16_ohm_m2": 23.1}, "structure": {"origin_choice": 2, "cell": {"a": 6.018, "c": 8.38}, "sites": [["Sr", "2a", 0.75, 0.25, 0.75], ["Pd", "8g", 0.25, 0.0137, 0.6256], ["Si", "8g", 0.25, 0.056, 0.9186]], "relaxed_in": "r²SCAN", "starting_structure": "a calculated one from the Alexandria database"}, "ground_state": {"method": "r²SCAN", "program": "dft", "energy_above_hull_meV_per_atom": 49, "magnetic_order": "none"}, "notes_on_the_results": {"notes": ["The plasma frequency is 3.47 eV in the ab plane and 3.99 along c, with a root mean square of 3.65. On their own k-mesh, these sums have 0.31 states per eV and atom at the Fermi level.", "The resistivity times λ is 23.1 × 10⁻¹⁶ Ω m² in the ab plane and 18.5 along c, with a harmonic mean of 21.3."]}, "run_times": {"this_property": ["r²SCAN single point with band energies, 3 runs (18 atoms, 150 k-points): from 11 s (bands at 39 k-points) to 39 s (bands at 320 k-points) on 16 vCPUs (Intel Xeon), summing to 68 s.", "BoltzTraP2, band interpolation and Boltzmann transport, 2 runs (18 atoms, 8 bands): 4 s (84 irreducible k-points) and 6 s (39 irreducible k-points) on 4 vCPUs (Intel Xeon).", "Together these used 19 vCPU-minutes."]}}